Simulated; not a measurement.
{"formula": "Li2TlBr3", "space_group": "P-4m2", "property": "Bader charges", "method": {"name": "r²SCAN+rVV10, with Bader's analysis of the density", "program": "our DFT code", "known_error": "In our tests on over 100 crystals, our DFT code's and VASP's mean charges of an element differed by 0.01 e in the median, and by about 0.3 e at most, in perchlorates, where our DFT code's match a calculation with all the electrons."}, "notes": ["Sites are numbered by element in the order of the structure's list, and are given only where an element's atoms differ by 0.05 e or more.", "A Bader charge is not an oxidation state: in a salt it's usually smaller, and in an alloy it also counts how the atoms share the space.", "Our own script averages the atoms' charges, and gives any maximum of the density on a bond between two like atoms of a non-metal or metalloid to those atoms.", "The values leave out spin–orbit coupling.", "The remaining notes are on the crystal's structure and ground state.", "Without spin–orbit coupling, the gap in r²SCAN+rVV10 of a halide of Tl or Pb is typically about 10% too narrow.", "With spin–orbit coupling a gap in r²SCAN+rVV10 is usually too narrow, so it needn't be nearer the real one than the gap without."], "values": {"mean_charges_e": {"Li": 0.89, "Tl": 0.69, "Br": -0.83}, "charges_of_unlike_sites_e": {"Br1": -0.9, "Br2": -0.79}, "mean_basin_volumes_Å3": {"Li": 3.8, "Tl": 30.1, "Br": 40.6}}, "structure": {"cell": {"a": 4.006, "c": 9.94}, "sites": [["Li", "2g", 0, 0.5, 0.3503], ["Tl", "1a", 0, 0, 0], ["Br", "1d", 0, 0, 0.5], ["Br", "2f", 0.5, 0.5, 0.1949]], "relaxed_in": "r²SCAN+rVV10", "starting_structure": "a calculated one, made by putting other elements into a structure from the Materials Project or the Crystallography Open Database and relaxing it with the learned potential PET-OMat"}, "ground_state": {"method": "r²SCAN+rVV10", "program": "our DFT code", "energy_above_hull_meV_per_atom": 24, "magnetic_order": "none"}, "run_times": {"this_property": ["Our DFT code, r²SCAN+rVV10 single point with Bader charges (6 atoms, 256 k-points): 14 s on 4 vCPUs (Intel Xeon)."]}}